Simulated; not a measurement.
{"material": "amorphous Ge₄₇In₉S₃₀Te₁₄", "family": "selector and phase-change alloys", "design": {"base": "Ge", "second": "Te", "second_percent": 14, "third": "S", "third_percent": 30, "fourth": "In", "fourth_percent": 9}, "nominal_atomic_percent": {"Ge": 47.0, "In": 9.0, "S": 30.0, "Te": 14.0}, "method": "One cell of this glass, which learned potentials quenched from the melt and DFT then relaxed. One cell's values scatter about the glass's. The melts were cooled under a load, which was chosen to bring six trial glasses near their measured densities. So fast a quench leaves more disorder than a real glass has, and the composition may really crystallise or unmix. VASP then calculated the cells in r²SCAN+rVV10 at one k-point, without spin. A cell counts as relaxed if no force is over 0.15 eV/Å. A learned potential proposes how the ions follow a strain or a field, and directions in which it slides are pinned. That can leave one cell's modulus a fifth too high. The moduli are Voigt's averages, an upper bound. Neighbours are counted within 0.4 Å of the sum of their covalent radii but not across four-membered rings, and their means are over the atoms. The mean bond length averages each kind of bond's median. The formation energy is from the elements' crystals and molecules, whose runs had their own cutoff and k-meshes, with no correction. The electrons' responses are plain r²SCAN's. The spectrum is of independent electrons on a finer mesh, with the empty bands raised by HSE06's shift. Tauc's line is fitted where α is 100,000 to 400,000 per cm. The index is at 1550 nm, from that spectrum alone. The index leaves out the defects' absorption, below the Tauc gap or under 0.25 eV in r²SCAN. A nearly gapless cell's index can be a fifth from the others'.", "check_against_measurements": {"summary": "Against measurements on chalcogenide films and glasses, this method's mean error, and its root-mean-square error in a change, were: density 3% low and 4% (32 cases, and 1 with no value); Young's modulus 14% low and 20% (32 cases); index 7% high and 11% (18 cases); dielectric constant κ 4% high and 24% (8 cases, and 2 with no value); Tauc gap 22% low and 29% (27 cases). Over amorphous materials of all sorts, they were 1% high and 2% for 50 bond lengths, and 1% high and 13% for 53 coordination numbers. Between like materials the Tauc gap did no better than predicting no change. There were too few cases to judge dielectric constant κ. No formation energy or thermal conductivity was compared.", "properties": {"density": {"bar": "met", "least_change_taken_as_resolved": "10%"}, "Young's modulus": {"bar": "missed, with an error in a change of 20%, against a bar of 13% and 44% for predicting no change", "least_change_taken_as_resolved": "22%"}, "refractive index": {"bar": "missed, with an error in a change of 11%, against a bar of 3.5% and 22% for predicting no change", "least_change_taken_as_resolved": "13%"}, "mean bond length": {"bar": "missed, with an error in a change of 2.7% among films, against a bar of 2% and 22% for predicting no change", "least_change_taken_as_resolved": "4%"}, "mean coordination number": {"bar": "missed, with an error in a change of 13% (15% among films), against a bar of 10% and 69% for predicting no change", "least_change_taken_as_resolved": "17%"}}, "failed": {"Tauc gap, between like materials": "an error in a change of 29%, against a bar of 9% and 24% for predicting no change"}}, "atoms_in_the_cell": {"Ge": 46, "In": 8, "S": 29, "Te": 14}, "density_g_per_cm3": 4.67, "youngs_modulus_gpa": 39.331, "mean_coordination": 3.258, "mean_bond_length_angstrom": 2.542, "formation_energy_ev_per_atom": -0.108, "refractive_index": 4.15, "tauc_gap_ev": 0.402, "bulk_modulus_gpa": 29.621, "shear_modulus_gpa": 15.379, "hse06_gap_between_levels_at_gamma_ev": 0.695, "failures": ["It gave no response to a field. The electrons didn't reach self-consistency."], "structure_from_the_learned_potential": {"cubic_cell_side_angstrom": 13.514, "positions_angstrom": {"Ge": [[11.203, 12.835, 10.168], [7.785, 7.91, 9.354], [4.476, 5.023, 8.997], [6.855, 12.828, 4.029], [12.447, 2.512, 1.623], [1.25, 13.411, 2.185], [2.695, 7.952, 2.483], [8.865, 9.819, 10.946], [5.972, 1.42, 8.716], [9.953, 3.908, 10.104], [2.428, 1.026, 8.211], [13.092, 6.744, 12.842], [5.327, 0.762, 0.171], [0.505, 9.583, 4.742], [7.948, 5.364, 9.627], [13.493, 1.011, 13.203], [11.221, 4.837, 12.31], [9.889, 8.019, 1.556], [1.541, 5.364, 0.162], [2.241, 10.785, 9.073], [5.771, 9.561, 0.218], [6.367, 2.459, 4.91], [10.269, 2.947, 7.752], [12.131, 11.161, 4.979], [6.171, 10.562, 9.172], [3.415, 9.681, 0.906], [13.475, 5.666, 3.848], [0.332, 7.891, 2.992], [11.06, 13.402, 4.5], [11.674, 3.959, 5.986], [7.789, 2.373, 7.129], [5.213, 0.61, 11.054], [11.361, 6.215, 5.036], [2.785, 3.663, 12.264], [7.237, 11.225, 12.502], [12.147, 8.827, 9.79], [0.086, 1.895, 8.929], [1.74, 12.129, 11.281], [12.421, 8.454, 1.109], [4.17, 6.4, 5.979], [0.051, 9.961, 8.117], [8.772, 11.43, 2.794], [3.01, 12.215, 7.178], [5.309, 4.388, 12.802], [2.786, 2.538, 4.37], [12.25, 2.093, 4.269]], "In": [[9.298, 10.183, 7.021], [3.332, 7.906, 11.126], [6.828, 6.372, 0.088], [11.307, 11.693, 0.406], [7.678, 6.166, 5.278], [2.87, 10.705, 4.935], [8.869, 1.794, 13.044], [1.961, 4.952, 5.451]], "S": [[2.783, 5.434, 10.612], [0.228, 8.311, 6.592], [7.491, 13.198, 0.196], [2.022, 9.251, 12.718], [7.478, 1.421, 3.243], [5.35, 11.793, 11.098], [3.433, 8.859, 8.865], [13.317, 4.705, 1.715], [2.949, 0.612, 10.486], [6.521, 2.769, 0.362], [13.284, 10.579, 1.115], [10.314, 13.158, 2.368], [4.13, 2.723, 8.022], [10.42, 3.462, 0.661], [0.011, 12.896, 9.833], [8.479, 11.381, 9.24], [8.925, 1.948, 10.61], [7.372, 4.679, 7.462], [6.105, 4.194, 10.545], [3.297, 6.071, 1.428], [5.746, 8.134, 11.931], [4.488, 1.153, 4.993], [11.584, 1.115, 8.058], [11.868, 11.282, 7.26], [9.252, 10.326, 0.751], [11.239, 10.313, 11.275], [13.47, 7.251, 10.65], [11.287, 0.224, 12.54], [3.874, 8.239, 4.425]], "Te": [[10.304, 7.647, 8.303], [6.77, 8.215, 2.216], [6.883, 8.477, 6.69], [9.393, 6.931, 12.533], [8.852, 13.003, 5.949], [0.141, 4.401, 7.669], [2.635, 2.164, 1.734], [3.573, 11.912, 2.366], [13.415, 3.031, 11.426], [5.446, 4.845, 4.021], [5.601, 12.529, 7.399], [9.483, 5.298, 3.383], [0.915, 0.675, 4.967], [10.15, 9.557, 4.211]]}}, "structure_relaxed_by_dft": {"cubic_cell_side_angstrom": 13.537, "positions_angstrom": {"Ge": [[11.293, 12.899, 10.142], [7.757, 7.881, 9.259], [4.492, 5.076, 9.049], [6.801, 12.499, 4.095], [12.421, 2.496, 1.67], [1.269, 13.439, 2.024], [2.736, 7.859, 2.425], [8.857, 9.859, 10.895], [5.891, 1.46, 8.755], [9.994, 3.887, 10.107], [2.415, 1.026, 8.579], [13.056, 6.774, 13.007], [5.469, 0.843, 0.385], [0.844, 9.696, 4.809], [7.964, 5.334, 9.498], [0.029, 1.07, 13.275], [11.23, 4.906, 12.412], [9.952, 8.082, 1.562], [1.504, 5.364, 0.142], [2.253, 10.856, 9.08], [5.8, 9.7, 0.126], [6.2, 2.306, 4.903], [10.211, 2.926, 7.801], [12.317, 11.183, 4.952], [6.137, 10.681, 9.153], [3.46, 9.654, 0.898], [13.424, 5.716, 3.877], [0.379, 7.966, 3.067], [11.072, 13.355, 4.493], [11.551, 4.002, 5.979], [7.728, 2.334, 7.071], [5.208, 0.731, 11.204], [11.232, 6.246, 4.972], [2.74, 3.692, 12.218], [7.3, 11.345, 12.448], [12.178, 8.868, 9.889], [0.148, 2.136, 8.844], [1.664, 12.053, 11.361], [12.473, 8.558, 1.206], [4.185, 6.234, 5.989], [0.061, 9.969, 8.176], [8.85, 11.356, 2.821], [2.739, 12.404, 7.132], [5.352, 4.435, 12.87], [2.68, 2.537, 4.261], [12.172, 2.089, 4.277]], "In": [[9.397, 10.143, 7.003], [3.388, 8.001, 11.09], [6.904, 6.447, 0.074], [11.359, 11.707, 0.358], [7.605, 6.114, 5.215], [3.513, 10.547, 5.114], [8.972, 1.757, 13.036], [1.924, 4.94, 5.392]], "S": [[2.797, 5.527, 10.622], [0.254, 8.368, 6.584], [7.639, 13.197, 0.247], [2.04, 9.249, 12.743], [7.087, 1.119, 3.176], [5.39, 11.924, 11.121], [3.457, 8.936, 8.795], [13.398, 4.616, 1.788], [2.88, 0.657, 10.85], [6.671, 2.87, 0.398], [13.35, 10.685, 1.225], [10.281, 13.147, 2.377], [3.983, 2.773, 8.194], [10.456, 3.439, 0.707], [0.054, 12.89, 9.847], [8.488, 11.424, 9.152], [8.862, 1.944, 10.599], [7.224, 4.62, 7.378], [6.139, 4.243, 10.557], [3.279, 5.918, 1.441], [5.818, 8.222, 11.879], [4.243, 1.148, 5.112], [11.726, 1.201, 8.085], [11.954, 11.322, 7.245], [9.313, 10.308, 0.765], [11.241, 10.422, 11.287], [13.494, 7.33, 10.804], [11.39, 0.254, 12.545], [3.952, 7.972, 4.356]], "Te": [[10.383, 7.671, 8.333], [6.727, 8.348, 2.177], [6.914, 8.458, 6.621], [9.483, 7.055, 12.544], [8.843, 12.949, 5.936], [0.045, 4.517, 7.642], [2.796, 2.136, 1.618], [3.523, 11.879, 2.325], [13.45, 3.044, 11.361], [5.415, 4.693, 3.944], [5.41, 12.652, 7.401], [9.412, 5.141, 3.393], [0.821, 0.672, 4.854], [10.352, 9.51, 4.245]]}}, "run_times": ["melt and quench on a learned NEP in LAMMPS, and an anneal on PET-MAD-S 1.6, 6 runs (97 to 103 atoms): 1,291 to 1,624 s each on 4 vCPUs (AMD EPYC).", "r²SCAN+rVV10 relaxation in VASP, 6 runs (97 to 103 atoms): 535 to 1,570 s each on 16 vCPUs (AMD EPYC).", "r²SCAN response to a field in VASP, 3 runs (97 to 103 atoms): 1,099 to 5,364 s each on 16 vCPUs (AMD EPYC, Intel Xeon).", "r²SCAN+rVV10 force constants in VASP, 3 runs (97 to 103 atoms): 403 to 616 s each on 16 vCPUs (AMD EPYC, Intel Xeon).", "r²SCAN+rVV10 elastic constants in VASP, 6 runs (97 to 103 atoms): 647 to 1,080 s each on 16 vCPUs (AMD EPYC, Intel Xeon).", "HSE06 levels in VASP, 4 runs (97 to 103 atoms): 124 to 220 s each on 16 vCPUs (AMD EPYC, Intel Xeon).", "r²SCAN optical spectrum in VASP, 4 runs (97 to 103 atoms): 290 to 543 s each on 16 vCPUs (AMD EPYC, Intel Xeon).", "r²SCAN response to a field in VASP, with no result: 3,273 s on 16 vCPUs (Intel Xeon)."]}